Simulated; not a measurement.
{"film": "amorphous In–Ga–Zn oxide (In:Ga:Zn = 10:1:1)", "defect": "one H in an oxygen vacancy", "series": "Single H atoms in oxygen vacancies in amorphous In–Ga–Zn oxide (In:Ga:Zn = 10:1:1), from site to site", "method": "Plane-wave PAW DFT in our DFT code, at the one k-point (¼, ¼, ¼) and at the film's own fixed lattice. r²SCAN found the structures, with the middle of a smooth cutoff at 330 eV in the searches and then at 540 eV. HSE06, DD-PBE0 and HISS are single points at those structures, at 510 eV. DD-PBE0 has 1/ε∞ = 0.25 of exact exchange, by the film's calculated ε∞, and HISS is a double range-separated hybrid. An even number of electrons was relaxed without spin, and then tested for a lower magnetic state in r²SCAN, but in the hybrids only at saddles with a narrow gap. \"HSE06, relaxed\" is no single point, but has each structure converged again in HSE06. At each charge DFT relaxed starting structures about the site, and for a full shell that stayed there a learned potential proposed more. The lowest form at the site was taken, which needn't be the lowest in the cell. Where hops were searched, it then settled, step by step, into any lower minimum that it reaches with its electrons kept, either over less than 0.2 eV or, if that minimum is no hop away, by a way no higher than its lowest hop. Values are for the settled form unless they say otherwise. Only forms with the H on metal were searched, and a hydroxyl beside trapped electrons may lie lower. Further electrons count as the defect's if a metal within 4.2 Å of the H has a good share of them, so their trap may be a new bond beside it. Some starts at −1 moved metals or an O by 1 to 3 Å to make room for one, and how fast such a form arises is unknown. The learned potential followed up only the first round of those starts, and only where that gave a new or lower form. A formation energy has the Fermi level at the conduction edge, counts O from ½O₂ and H from ½H₂ at rest, and has Kumagai and Oba's correction for a charge's images. A level (q/q′) is the Fermi level at which those charges tie. Levels are counted from the same method's conduction edge in the perfect cell, with its atoms at rest, so a negative one is in the gap and a positive one in the band. That edge is at Γ, from a 2×2×2 mesh. Electrons that spread over more than a quarter of the atoms are the band's, and give no value. Atoms' shares and charges, lengths and harmonic wavenumbers are r²SCAN's. A free energy adds the ideal gas and three modes for each atom that comes or goes, and no other change in the film's vibrations or edges. To see whether the glass itself had relaxed, each full shell's form was undone, with any missing O put back in the best of up to 25 holes. A form one hop away wasn't, and may include such a gain. It's the end of one of the lowest few hops, and others may end lower. In, Ga and Zn count as bonded to O within 2.65, 2.35 and 2.5 Å, and to H within 2.45, 2.2 and 2.25. A bond to O is broken or made if it passes that by 0.15 Å on both sides. Coordinates are in Å from the O, the vacant site, the H or the middle of two H.", "film's_making": "The film is modelled by 7 cubic, periodic and stoichiometric cells of 177 atoms, with no surface and no hydrogen of their own. A learned potential cooled each from a melt, at 30 K/ps from 1,900 to 700 K, at no pressure. Most compositions were cooled more slowly, but those like this one then tend to crystallise. 1 more of this film's cells was dropped for beginning to crystallise. r²SCAN relaxed the cells to zero pressure, though a cube keeps a shear stress of about 1 GPa, and aged them: it put a vacancy (neutral, and +2) or a proton at each O, or a hydride beside each metal atom, relaxed, undid that and relaxed again, and kept any form that was over 0.04 eV lower with no O–O or metal–metal bond. A wider search can still find lower ones. A sputtered or ALD film isn't made so, and its structure may differ.", "known_errors": "At 34 sites r²SCAN's search was repeated with twice the effort and another seed. Of their 60 forms, 49 kept their energy within 0.05 eV. Seven came out lower, by up to 0.4 eV (about 30% of r²SCAN's gap), and four higher, by up to 0.75. Forms in five compositions were relaxed again in cells eight times as large, in r²SCAN at the lower cutoff and with no new search. Some bare vacancies then gave their electrons to the band, and fell by 0.4 to 1.5 eV (30% of r²SCAN's gap or more), so the small cell can hold forms that a film wouldn't. They were all three neutral ones whose filled level lay within 0.3 eV of the conduction edge, three of 13 from there to 0.7, and seven of nine at +1 within 0.6, but none of 13 deeper forms. With electrons kept at the defect, 39 levels moved by 0.05 eV (root mean square; 4% of that gap), and 81 formation energies by 0.06, but 20 others, in which more than five atoms move over 0.5 Å, by 0.18 (15%). At the same structures, 16 r²SCAN levels differed in VASP by 0.04 eV, and 40 formation energies by 0.07 (root mean squares; 3 and 5% of the gap). From each method's conduction edge, 29 levels lay on average 0.57 eV higher in r²SCAN than in the RPA with G₀W₀'s edge, and 0.40 higher in HSE06 (19 and 14% of G₀W₀'s gap). DD-PBE0's and HISS's differed from the RPA's by 2 and 5% of it (root mean squares), though their gaps are 17% wider. Those tests were made before starts that rearrange the film were added at −1. With about twice the starts, that form's energy then stayed within 0.05 eV at 11 of 16 sites, fell at two, by up to 0.7 eV (about half of r²SCAN's gap), and rose at three, by up to 0.5. In cells eight times as large, 20 forms with two electrons trapped beside one H were relaxed again too. Five of the nine whose filled level lay over r²SCAN's conduction edge or within 0.3 eV of it gave them to the band, but none of 11 deeper ones. With their electrons kept, their levels moved by 0.05 eV (root mean square; 3% of r²SCAN's gap). ", "lab_check": "We found no measured thermodynamic level or formation energy of this defect in an amorphous film, so those and their trends with composition are unchecked. In crystalline ZnO, r²SCAN makes H on an O site a shallow donor, as is observed. Five of hydrogen's harmonic wavenumbers in crystalline ZnO and In₂O₃ were 5.3% from measured ones in r²SCAN (root mean square, with the stretches' anharmonicity taken out), which just misses our bar of 5%. This defect's two were 8% low and 5% high. HSE06's gap of amorphous InGaZnO₄ is 21% under measured ones, and DD-PBE0's and HISS's are 8 to 9% over.", "cell": {"atoms": "In60 Ga6 Zn6 O105", "side_Å": 13.35, "film's_density_g/cm³": 6.57}, "site": "cell 5, site 95 (In3Ga), an O that was chosen at random, apart from its cell's others", "that_O_in_the_perfect_film": {"its_metals_(and_how_many_O_each_has)": "Ga at 1.86 Å (4 O), In at 2.20 Å (6 O), In at 2.28 Å (5 O), In at 2.61 Å (6 O)", "Bader_charge_e": -1.31, "electron's_potential_energy_over_the_mean_at_O_eV": -0.4, "atoms_within_3.5_Å_xyz": "O 0.00 0.00 0.00; Ga 1.01 1.04 -1.16; In -1.70 -0.97 -1.00; In -0.55 1.67 1.46; In 0.93 -2.38 0.52; O 0.50 2.78 -0.79; O -0.64 -2.81 -0.75; O 1.48 1.59 2.14; O 2.37 -1.74 -0.82; O 0.82 0.71 -2.93; O -3.00 -0.49 0.76; O 2.84 1.10 -0.76; O -0.45 -2.32 2.15; O -2.15 2.36 0.28; O -1.19 0.35 3.06; O 2.30 -1.36 2.03"}, "cell's_gap_eV": {"r²SCAN": 0.99, "HSE06": 2.01, "DD-PBE0": 2.7, "HISS": 2.91, "HSE06, relaxed": 2.12}, "calculated_static_permittivity_in_the_correction": 14.6, "charges": [{"charge": "+1", "starting_structures": "28", "hydrogen_is": "H on metal", "hydrogen": [{"nearest_O_Å": 2.825, "its_metals": "Ga at 1.64 Å (3 O), In at 2.30 Å (5 O)", "Bader_charge_e": -0.48}], "from_the_chosen_site_Å": 0.34, "film's_change": {"furthest_move": "In by 0.45 Å", "bonds_broken": "1 In–O", "bonds_made": "1 In–O"}, "atoms_within_3.5_Å_xyz": "H 0.00 0.00 0.00; Ga 0.95 0.99 -0.89; In -1.83 -1.15 -0.76; In -0.67 1.69 1.95; O 0.49 2.73 -0.54; O 0.80 0.66 -2.66; O 2.26 -1.85 -0.50; O -0.67 -2.87 -0.44; O 2.77 0.99 -0.46; In 0.96 -2.72 0.84; O -2.08 2.17 0.52; O 1.38 1.53 2.38; O -2.99 -0.60 1.04; O -0.49 -2.34 2.35; O -3.01 0.22 -1.62", "H's_wavenumbers_cm⁻¹": [1560, 691, 657], "formation_energy_eV": {"r²SCAN": 3.36, "HSE06": 3.28, "DD-PBE0": 3.59, "HISS": 3.87, "HSE06, relaxed": 3.29}, "of_which_the_images'_correction_in_r²SCAN_eV": 0.09, "to_add_for_a_free_energy_eV": {"for its H, against 0.05 bar of H₂": {"100 °C": 0.29, "250 °C": 0.41}, "note": "Those two gases can't be in equilibrium together. In H₂, water sets a far lower potential for O, which wasn't calculated."}}, {"charge": "0", "starting_structures": "7, of which 7 gave electrons to the conduction band", "no_form": "r²SCAN found none here, and the hybrids weren't tried."}, {"charge": "−1", "starting_structures": "102, of which 77 gave electrons to the conduction band, 3 went to another place or bonding and 7 trapped their charge elsewhere in the film", "hydrogen_is": "H on metal", "hydrogen": [{"nearest_O_Å": 2.838, "its_metals": "Ga at 1.61 Å (3 O), In at 2.34 Å (5 O)", "Bader_charge_e": -0.47}], "trapped_electrons": {"of_the_highest_filled_level": "In with 3 O has 21% (and gains 0.67 e), In with 5 O has 13% (and gains 0.38 e)", "closest_of_those_metals": "In–In at 2.74 Å, against 3.13 in the perfect film"}, "from_the_chosen_site_Å": 0.44, "film's_change": {"furthest_move": "O by 1.59 Å", "move_over_0.5_Å": "7 O and 1 In", "bonds_broken": "7 In–O and 1 Zn–O", "bonds_made": "6 In–O"}, "atoms_within_3.5_Å_xyz": "H 0.00 0.00 0.00; Ga 0.89 0.88 -1.01; In -1.68 -1.48 -0.68; In -0.72 1.48 1.83; O 0.41 2.68 -0.85; O -2.09 1.92 0.33; O 2.71 0.74 -0.56; O 1.34 1.36 2.16; O 0.73 0.45 -2.76; O -0.05 -2.41 -1.77; O -0.88 -2.77 0.83; O -3.02 -0.81 0.98; O -2.79 -0.19 -1.77; O 2.50 -2.21 -0.45; In 0.88 -3.34 0.00", "H's_wavenumbers_cm⁻¹": [1656, 729, 682], "trapped_electrons'_Kohn–Sham_level_eV": {"r²SCAN": -0.03, "HSE06": -0.55, "DD-PBE0": -1.2, "HISS": -1.05, "HSE06, relaxed": -0.74}, "formation_energy_eV": {"r²SCAN": 5.37, "HSE06": 4.76, "DD-PBE0": 4.47, "HISS": 4.52, "HSE06, relaxed": 4.7}, "of_which_the_images'_correction_in_r²SCAN_eV": 0.08, "to_add_for_a_free_energy_eV": {"note": "Those two gases can't be in equilibrium together. In H₂, water sets a far lower potential for O, which wasn't calculated."}}], "level_(+1/−1)_from_the_conduction_edge_eV": {"r²SCAN": 1.01, "HSE06": 0.74, "DD-PBE0": 0.44, "HISS": 0.33, "HSE06, relaxed": 0.7}, "stable_charge_at_the_conduction_edge,_before_any_hop": {"r²SCAN": "+1", "HSE06": "+1", "DD-PBE0": "+1", "HISS": "+1", "HSE06, relaxed": "+1"}, "those_methods_agree_on_it": true, "formation_energy_of_this_site's_vacancy_with_no_H,_before_any_settling_elsewhere,_by_charge_eV": {"+2": {"r²SCAN": 2.69, "HSE06": 2.77, "DD-PBE0": 3.39, "HISS": 3.84, "HSE06, relaxed": 2.87}, "0": {"r²SCAN": 4.21, "HSE06": 3.99, "DD-PBE0": 4.0, "HISS": 4.44, "HSE06, relaxed": 3.97}}, "energy_of_filling_it_from_H₂,_for_each_H,_with_electrons_at_the_conduction_edge_eV": {"from charge 0 to +1": {"r²SCAN": -0.85, "HSE06": -0.71, "DD-PBE0": -0.41, "HISS": -0.58, "HSE06, relaxed": -0.68}, "from charge +2 to +1": {"r²SCAN": 0.67, "HSE06": 0.51, "DD-PBE0": 0.2, "HISS": 0.03, "HSE06, relaxed": 0.42}}, "notes": ["At charge −1, in r²SCAN, the highest filled level lies over the conduction edge or within 0.3 eV of it, so in a larger cell the band may take its electrons.", "At charge −1, the film doesn't go back once the defect is undone, but in r²SCAN stays 0.15 eV over where it began."], "note_on_the_runs": "A run of rough relaxations has up to four, with the time of all and the steps of the longest.", "run_times": ["rough r²SCAN relaxations of a search, in our DFT code, 14 runs (177 atoms): 34 to 297 s each on 8 vCPUs (AMD EPYC, Intel Xeon).", "relaxations with a learned potential, and not DFT (177 atoms): 9 s on one shared H100.", "rough r²SCAN relaxations of a search, in our DFT code, 46 runs (177 atoms): 117 to 5,848 s each on 4 vCPUs (AMD EPYC, AMD EPYC 9755, Intel Xeon).", "r²SCAN relaxation and single point, in our DFT code, 5 runs (177 atoms): 201 to 414 s each on 8 vCPUs (AMD EPYC, AMD EPYC 9755).", "single points in HSE06, DD-PBE0, HISS, with the search for lower states, in our DFT code, 2 runs (177 atoms): 41 to 57 s each on one H100.", "HSE06 relaxation and single point, in our DFT code, 2 runs (177 atoms): 27 to 30 s each on one H100.", "single points in HSE06, DD-PBE0, HISS, with the search for lower states, in our DFT code, 2 runs (177 atoms): 39 to 42 s each on one H200.", "HSE06 relaxation and single point, in our DFT code, 2 runs (177 atoms): 22 to 23 s each on one H200.", "r²SCAN force constants by finite differences, in our DFT code, 3 runs (177 atoms): 198 to 441 s each on 8 vCPUs (AMD EPYC, AMD EPYC 9755).", "the molecule O₂ in each method, in our DFT code (2 atoms): 82 s on one H200.", "the molecule H₂ in each method, in our DFT code (2 atoms): 65 s on one H200.", "r²SCAN relaxation and single point, in our DFT code (177 atoms): 12 s on one H200.", "single points in r²SCAN, HSE06, DD-PBE0, HISS, with the search for lower states, in our DFT code (177 atoms): 136 s on one H200.", "single points in HSE06, with the search for lower states, in our DFT code (177 atoms): 42 s on one H200."]}